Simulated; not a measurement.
{"formula": "Rb2CoCl5", "space_group": "P2/m", "property": "effective masses", "method": {"name": "r²SCAN+U+rVV10 without spin–orbit coupling or phonons, as the bare bands' conductivity masses, averaged over each edge's carriers at 300 K", "program": "The DFT code and BoltzTraP2 26.3.1"}, "notes": ["A carrier's mass is the harmonic mean over directions.", "The distance to the next band is the least at one k-point, among the states within 0.1 eV of the edge.", "The moments are held in their order, which a real crystal may have lost at 300 K. Another order, even of nearly the same energy, can halve or double a heavy mass.", "Values are capped at 50 mₑ. A heavier mass is only rough, and the interpolation's noise can make it far too light.", "These masses can depend strongly on the U, and with the same U two codes differed by a quarter in one of our tests. Real carriers in such a crystal may hop as small polarons, which are left out.", "The remaining notes are on the crystal's structure and ground state.", "In our tests on five chlorides and bromides, the gap in r²SCAN with a U was up to 1.5 eV too narrow.", "r²SCAN+U+rVV10 can choose the wrong magnetic order, or give one to a crystal that really has none.", "With a U, an order of the d orbitals can distort a crystal far more than it really does."], "caution": "Some of these results are doubtful; see the notes after them.", "structure": {"cell": {"a": 4.943, "b": 6.808, "c": 6.783, "beta": 90.17}, "sites": [["Rb", "1a", 0, 0, 0], ["Rb", "1f", 0, 0.5, 0.5], ["Co", "1e", 0.5, 0.5, 0], ["Cl", "1b", 0, 0.5, 0], ["Cl", "4o", 0.498, 0.2622, 0.2371]], "relaxed_in": "r²SCAN+U+rVV10 (U = 2.3 eV on Co)", "starting_structure": "a calculated one, made by putting other elements into a structure from the Materials Project or the Crystallography Open Database and relaxing it with the learned potential PET-OMat"}, "values": {"electron_mass_mₑ": 6.8, "electron_masses_by_direction_mₑ": {"along b": 4.5, "along c": 4.6, "along a": "over 50"}, "electron_density_of_states_mass_mₑ": 8.9, "effective_density_of_conduction_states_at_300_K_per_cm3": 6.7e+20, "distance_to_the_next_conduction_band_of_its_spin_eV": 1.73, "hole_mass_mₑ": 1.5, "hole_masses_by_direction_mₑ": {"along c": 0.99, "along b": 1.0, "along a": "over 50"}, "hole_density_of_states_mass_mₑ": 3.2, "effective_density_of_valence_states_at_300_K_per_cm3": 1.4e+20, "distance_to_the_next_valence_band_of_its_spin_eV": 0.12}, "ground_state": {"method": "r²SCAN+U+rVV10", "program": "dft", "energy_above_hull_meV_per_atom": 52, "magnetic_order": "antiferromagnetic"}, "notes_on_the_results": {"notes": ["Electrons: 4.52 mₑ along b, 4.61 along c and 1600 along a, with a harmonic mean of 6.84. Their density-of-states mass, with all bands and valleys, is 8.91 mₑ. At the edge's own wavevector, the next band of its spin lies 1.86 eV higher. Among the states within 0.1 eV of the edge, that vertical distance falls to about 1.73 eV.", "Holes: 0.99 mₑ along c, 1.00 along b and 130 along a, with a harmonic mean of 1.49. Their density-of-states mass, with all bands and valleys, is 3.21 mₑ. At the edge's own wavevector, the next band of its spin lies 0.38 eV lower. Among the states within 0.1 eV of the edge, that vertical distance falls to about 0.12 eV.", "The gap of these bands, 0.66 eV, is well under HSE06's, 1.67, but HSE06 can overstate the gaps of such compounds, so either may be the nearer.", "The magnetic cell is twice as large as the crystal's primitive cell. That folds the bands, so the next band can be the same one, brought from another wavevector.", "The remaining notes are on the crystal's structure and ground state.", "The crystal's structure is within 0.1 Å of space group P4/mmm.", "The crystal's relaxation began in space group P4/mmm with 8 atoms in the primitive cell, and didn't keep that symmetry."], "on_the_method": {"known_error": "We have no test on magnets or on bands as narrow as its electrons', whose masses depend strongly on the functional and the U, and whose real carriers often hop as small polarons."}}, "run_times": {"this_property": ["r²SCAN+U+rVV10 single point with band energies, 5 runs (16 atoms, 90 k-points, spin-polarised): from 11 s (bands at 38 k-points) to 1.9 min (bands at 320 k-points) on 16 vCPUs, summing to 6.0 min.", "BoltzTraP2, band interpolation and Boltzmann transport (16 atoms, 12 bands, 518 irreducible k-points): 7 s on 4 vCPUs (AMD EPYC).", "Together these used 96 vCPU-minutes."]}}